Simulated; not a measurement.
{"formula": "SrCa3Mg3", "space_group": "Cmmm", "property": "relaxed structure and formation energy", "method": {"name": "r²SCAN", "program": "dft", "known_error": "On alloys and other crystals with few anions or none in our tests, it missed measured formation enthalpies by 0.05 eV per atom and volumes by 1.5% on average. Its competing phases and elements may have used any of our builds. Put on one zero, their energies agreed within 0.13 meV per atom in nine of ten, but about one magnetic run in fifty ended in another state."}, "notes": ["A learned potential took the relaxation's first steps, and DFT finished it. No distortion of lower symmetry was looked for, except any that an order of spins or orbitals brings, so the crystal may be unstable against one.", "The hull is built from a list of measured and predicted phases of these elements, in the same method. Most of those were relaxed by a learned potential and then loosely by DFT, which in a few left the potential's cell as it was.", "The states at the Fermi level are averaged over about 0.1 eV.", "A label such as Ca1 counts that element's sites, in the structure's order.", "The formation energy is relative to fcc Sr (ferromagnetic in r²SCAN, unlike the real metal; the moments lower that metal by about 8 meV per Sr atom), fcc Ca and hcp Mg.", "Our list of phases has no other structure of this formula, so none was compared."], "structure": {"cell": {"a": 10.756, "b": 11.875, "c": 7.917}, "sites": [["Sr", "4g", 0.2871, 0, 0], ["Ca", "4h", 0.2755, 0, 0.5], ["Ca", "4i", 0, 0.2194, 0], ["Ca", "4j", 0, 0.2395, 0.5], ["Mg", "4k", 0, 0, 0.2706], ["Mg", "8m", 0.25, 0.25, 0.2566]], "relaxed_in": "r²SCAN", "before_relaxation": {"source": "a calculated one from the Alexandria database", "space_group": "Cmmm", "cell": {"a": 10.79, "b": 11.849, "c": 7.84}, "sites": [["Sr", "4g", 0.2866, 0, 0], ["Ca", "4h", 0.2746, 0, 0.5], ["Ca", "4i", 0, 0.2225, 0], ["Ca", "4j", 0, 0.2409, 0.5], ["Mg", "4k", 0, 0, 0.2672], ["Mg", "8m", 0.25, 0.25, 0.2562]]}}, "values": {"formation_energy_eV_per_atom": 0.01, "energy_above_hull_meV_per_atom": 96, "cohesive_energy_eV_per_atom": 1.87, "band_gap_eV": 0.0, "states_at_fermi_level_per_eV_per_atom": 0.73, "unenhanced_sommerfeld_coefficient_mJ_per_K2_per_mol_of_atoms": 1.72, "density_g_per_cm3": 1.84, "volume_Å3_per_atom": 36.11, "magnetic_order": "none", "dimensions_of_bonding": 3, "is_polar": false, "nearest_neighbours_Å": {"Ca–Mg": 3.31, "Sr–Mg": 3.62}, "neighbours": {"Sr": "6 Mg (4 at 3.62 and 2 at 3.76 Å), 6 Ca (2 at 3.96 and 4 at 4.04 Å) and 1 Sr at 4.58 Å", "Ca1": "6 Mg (2 at 3.48 and 4 at 3.55 Å), 2 Ca at 3.92 Å and 2 Sr at 3.96 Å", "Ca2": "6 Mg (2 at 3.37 and 4 at 3.39 Å), 2 Ca at 3.97 Å and 4 Sr at 4.04 Å", "Ca3": "6 Mg (4 at 3.31 and 2 at 3.38 Å) and 4 Ca (2 at 3.92 and 2 at 3.97 Å)", "Mg1": "6 Ca (2 at 3.37, 2 at 3.38 and 2 at 3.48 Å), 1 Mg at 3.63 Å and 2 Sr at 3.76 Å", "Mg2": "6 Ca (2 at 3.31, 2 at 3.39 and 2 at 3.55 Å) and 2 Sr at 3.62 Å"}, "lowest_mixture_of_other_formulas": [{"formula": "CaMg2", "space_group": "P6_3/mmc", "share_of_atoms": 0.643, "formation_energy_eV_per_atom": -0.131, "structure_is_from": "the Materials Project"}, {"formula": "Sr2Ca", "space_group": "P-3m1", "share_of_atoms": 0.214, "formation_energy_eV_per_atom": -0.01, "structure_is_from": "our own calculations"}, {"formula": "Ca", "share_of_atoms": 0.143}], "energy_above_that_mixture_meV_per_atom": 96}, "notes_on_the_results": {"notes": ["No lower state came from starting with parallel or opposed spins. The first, coarse run had moments, which died in the relaxation."]}, "run_times": {"relaxation_and_ground_state": ["The learned potential PET-MAD, first guess at the structure, which DFT may not use (14 atoms): 13 s on 4 vCPUs (Intel Xeon).", "r²SCAN single point, 3 runs (14 atoms): from 12 s (96 k-points, light settings) to 32 s (3×3×3 k-mesh, spin-polarised) on 4 vCPUs, summing to 57 s.", "r²SCAN single point, 7 runs (spin-polarised, light settings): from 15 s to 45 s (both of those: 14 atoms, 105 k-points) on 16 vCPUs, summing to 2.8 min.", "r²SCAN relaxation, 3 runs (14 atoms): from 20 s (180 k-points, 4 steps) to 61 s (96 k-points, spin-polarised, 7 steps) on 16 vCPUs (AMD EPYC), summing to 2.2 min.", "r²SCAN single point with band energies (14 atoms, 96 k-points, bands at 76 k-points): 14 s on 16 vCPUs (AMD EPYC).", "Together these used 88 vCPU-minutes."]}}